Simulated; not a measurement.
{"material": "amorphous SiO₂/largely crystalline HfO₂ with an oxide layer of 75% Ti and 25% Sr", "family": "dipole layers between amorphous silica and largely crystalline hafnia", "design": {"dopant": "Ti", "codopant": "Sr", "share": 25}, "added_cations_1e14_per_cm2": {"Sr": 1.81, "Ti": 5.44}, "method": "Learned potentials made this structure. NEP89 quenched the two films, and PET-MAD relaxed them, and then, with every mass set to 25 u, melted the middle of the stack at 5000 K, held it at 3200 K for 4.5 ps, cooled it to 1400 K in 9 ps and then to 100 K, and relaxed it. r²SCAN at 500 eV (PAW, Γ point, dipole correction) then relaxed it for up to 12 steps, towards 0.12 eV/Å. Atoms tagged 0 stayed where the potentials put them, and those tagged 2 moved as one body. The undoped stacks' and crystalline oxides' values were calculated beforehand in the DFT code, with the same PAW files. A threshold shift is the vacuum step of a blank, which is the same stack with a layer of HfO₂, less this stack's.", "check_against_measurements": "This method missed its check: for six elements, differences between mean shifts were 0.32 V off, where 0.25 was allowed and predicting no change gives 0.44. That supports a large change's direction, and not its size. The other quantities are unchecked. Measured with Sr alone, in other stacks: the most negative of five caps of unknown dose (Kirsch et al., Applied Physics Letters, 2008), whose shifts were 0.25 to 0.6 V in size (Sivasubramani et al., VLSI Symposium 2007). Measured with Ti alone, in other stacks: about +0.25 V for 1 nm of its oxide (Maeng et al., Applied Physics Letters 96, 082905, 2010).", "limits": "There is no silicon channel, gate metal or fixed charge, and the layer was put at the interface by hand. The potentials have no explicit long-range electrostatics. PET-MAD's energies favour large dipoles more than r²SCAN's do, so it probably exaggerates differences between layers. The slab's free faces can set its gap. The melt's height is fixed by an assumed volume for each oxide, which the added thickness mostly repeats.", "note": "This is one small glass. Its step scatters from glass to glass by 0.6 to 1.2 V, depending on the layer, so only the mean of many is a prediction. A state's shares are as the DFT code divides it among the atoms, and another division would give other shares.", "zero_of_the_shifts": "The blank only adds HfO₂ to HfO₂, which should shift nothing, yet its vacuum step lies 0.26 ± 0.05 V from that of the stack with no layer, for an unknown cause. So the zero of these shifts is unsure by about that much, and those from the blank were mostly more negative than the measured ones.", "threshold_shift_of_all_cells_V": {"mean": -0.443, "standard_error": 0.079, "cells": 128, "mean_from_the_stack_with_no_layer": -0.178}, "r2SCAN": {"vacuum_step_hafnia_less_silica_eV": -0.561, "slab_gap_eV": 2.909, "highest_filled_state_shares": {"Si": 0.0, "O": 0.95, "Hf": 0.05, "Sr": 0.0, "Ti": 0.0}, "lowest_empty_state_shares": {"Si": 0.02, "O": 0.19, "Hf": 0.01, "Sr": 0.0, "Ti": 0.78}, "threshold_shift_V": -0.705, "largest_force_left_eV_per_angstrom": 0.101, "dopants": {"Sr": {"effective_coordination_number": 6.74, "oxygen_bond_angstrom": 2.652, "share_of_its_oxygens_on_Si": 0.38, "share_of_its_oxygens_on_Hf": 0.54}, "Ti": {"effective_coordination_number": 4.52, "oxygen_bond_angstrom": 1.889, "share_of_its_oxygens_on_Si": 0.41, "share_of_its_oxygens_on_Hf": 0.45}}, "Si_O_Si_bridges": 42, "oxygens_on_one_Si": 12, "O_O_bonds": 0}, "structure_from_the_learned_potentials": {"cell_angstrom": [10.5, 10.5, 29.0], "elements": "Si O Si O O O O O O Si O O Si O O O Si O O O Si O O O Si O O O O O Si O Si Si Si Si Si Si O O O O O Si Si O O O Si O O Si O Si Si O O Si O Si O O O O Si O O O O O Si O O O O Hf O O O O Hf O O Hf O Hf Hf O O O O O Hf O Hf O Hf O Hf Hf Hf O Hf O Hf O Hf O Hf O O Hf O O Hf O Hf O O O O O O Hf Hf Hf Hf O O O O Hf O O O O O O O O O Hf O O O O Sr Ti O O O O O O O Ti O O Ti Ti Sr Ti O O Ti O", "tags": "1101011001111011100000001111101011110001110010010010100110011011100100011222211212221212111121121112121222112221121122111211122112222222111122121111111111111111111111", "positions_angstrom": [[1.79, 5.66, 12.136], [4.614, 0.805, 14.682], [9.562, 9.841, 6.552], [9.666, 0.513, 11.742], [8.583, 8.67, 5.944], [2.476, 4.211, 11.946], [7.77, 9.676, 19.761], [3.155, 3.699, 8.107], [9.185, 4.072, 5.847], [1.833, 6.176, 15.057], [3.316, 10.362, 10.318], [1.606, 8.36, 9.959], [8.135, 7.831, 9.583], [2.905, 9.26, 7.839], [4.17, 8.014, 9.882], [6.565, 3.829, 10.268], [2.969, 9.049, 9.448], [1.441, 1.63, 7.542], [7.373, 2.01, 6.026], [2.531, 6.176, 7.557], [7.741, 3.559, 6.478], [5.068, 5.57, 7.836], [2.299, 7.861, 5.616], [6.284, 1.317, 8.298], [3.683, 0.299, 11.856], [1.486, 2.814, 9.878], [9.719, 7.577, 9.41], [5.326, 6.059, 11.216], [9.972, 0.071, 14.377], [8.574, 0.166, 7.568], [8.197, 0.164, 11.137], [7.752, 3.458, 8.134], [3.955, 6.708, 10.792], [7.028, 2.524, 9.285], [6.714, 5.295, 11.006], [4.132, 3.983, 15.421], [7.122, 0.737, 7.041], [2.515, 6.272, 5.939], [0.587, 4.054, 7.562], [0.126, 2.624, 15.148], [3.04, 5.159, 15.294], [3.282, 5.551, 9.903], [2.121, 0.061, 5.638], [1.067, 1.28, 5.974], [5.99, 5.545, 13.864], [4.037, 5.784, 5.462], [10.129, 0.573, 5.639], [2.945, 6.815, 12.053], [3.575, 5.255, 8.391], [0.416, 9.106, 7.063], [7.647, 6.439, 10.32], [7.108, 8.424, 6.642], [9.324, 7.942, 14.401], [5.492, 5.781, 6.276], [1.964, 9.177, 6.513], [7.706, 1.52, 10.38], [5.218, 0.752, 12.08], [1.657, 3.068, 8.279], [7.347, 8.009, 8.202], [1.768, 2.813, 11.482], [7.982, 9.302, 10.273], [6.373, 9.893, 6.483], [5.928, 9.076, 14.529], [0.366, 2.916, 12.277], [0.327, 7.616, 10.59], [0.985, 2.749, 5.264], [1.237, 5.369, 5.391], [7.073, 5.178, 12.627], [6.233, 7.219, 6.01], [6.572, 4.59, 5.95], [0.334, 4.105, 5.962], [7.59, 10.094, 12.591], [10.342, 6.713, 19.473], [2.299, 8.178, 21.915], [0.536, 3.245, 23.73], [4.048, 7.064, 22.202], [5.793, 5.658, 21.716], [10.189, 1.429, 17.38], [2.512, 1.348, 17.908], [7.552, 0.438, 23.667], [6.088, 0.495, 19.47], [4.044, 3.249, 23.728], [0.542, 0.436, 23.673], [4.041, 1.814, 22.204], [5.58, 9.334, 18.435], [0.548, 7.062, 22.208], [8.892, 5.124, 19.689], [7.539, 3.247, 23.726], [4.215, 4.16, 19.54], [6.997, 5.811, 15.096], [5.058, 1.212, 17.505], [2.391, 7.692, 14.952], [9.29, 4.397, 23.303], [7.19, 0.663, 15.177], [5.535, 5.578, 19.692], [2.286, 0.401, 21.718], [8.648, 8.064, 18.822], [5.607, 6.509, 17.861], [9.22, 0.639, 19.294], [2.289, 4.396, 23.304], [2.276, 0.413, 19.649], [5.791, 2.929, 21.908], [6.502, 9.774, 16.606], [4.04, 5.688, 23.67], [0.537, 1.811, 22.201], [4.054, 8.497, 23.73], [7.009, 5.187, 17.028], [7.69, 0.746, 17.661], [5.792, 4.398, 23.298], [7.547, 8.497, 23.728], [5.798, 8.181, 21.907], [3.972, 7.917, 18.26], [0.526, 1.333, 20.06], [9.29, 5.657, 21.723], [3.868, 2.91, 18.103], [5.064, 4.085, 16.772], [9.3, 9.65, 23.299], [9.301, 8.179, 21.915], [7.571, 1.739, 20.083], [7.526, 6.821, 20.115], [2.597, 9.204, 18.873], [0.552, 8.494, 23.736], [4.95, 6.811, 13.827], [8.664, 1.842, 15.988], [0.952, 5.495, 18.049], [7.543, 1.813, 22.197], [5.8, 9.646, 23.298], [7.074, 4.396, 18.998], [7.946, 8.563, 16.994], [5.795, 0.404, 21.716], [7.538, 5.69, 23.675], [7.547, 7.064, 22.203], [4.044, 0.438, 23.672], [2.289, 2.925, 21.918], [9.296, 0.404, 21.712], [2.284, 5.653, 21.72], [3.314, 2.631, 15.799], [4.111, 1.396, 19.975], [4.252, 7.121, 20.082], [10.104, 9.442, 18.623], [0.542, 5.686, 23.68], [2.299, 9.647, 23.304], [8.511, 2.423, 13.795], [9.29, 2.932, 21.91], [8.111, 3.634, 16.339], [10.276, 8.361, 11.901], [9.261, 5.012, 14.32], [4.095, 8.374, 14.303], [1.119, 5.757, 13.619], [8.627, 6.102, 17.79], [10.294, 4.074, 18.965], [0.664, 6.066, 11.042], [1.954, 3.732, 17.579], [3.568, 9.486, 12.918], [2.625, 1.546, 12.059], [6.075, 0.216, 13.718], [5.11, 4.179, 14.134], [4.181, 9.177, 16.252], [9.326, 9.19, 13.259], [1.215, 2.153, 16.556], [0.36, 9.074, 16.223], [9.978, 1.672, 13.286], [0.58, 5.989, 16.089], [1.876, 0.502, 15.738], [3.663, 0.594, 16.174], [2.564, 6.588, 17.866]]}, "structure_after_r2SCAN": {"cell_angstrom": [10.5, 10.5, 29.0], "elements": "Si O Si O O O O O O Si O O Si O O O Si O O O Si O O O Si O O O O O Si O Si Si Si Si Si Si O O O O O Si Si O O O Si O O Si O Si Si O O Si O Si O O O O Si O O O O O Si O O O O Hf O O O O Hf O O Hf O Hf Hf O O O O O Hf O Hf O Hf O Hf Hf Hf O Hf O Hf O Hf O Hf O O Hf O O Hf O Hf O O O O O O Hf Hf Hf Hf O O O O Hf O O O O O O O O O Hf O O O O Sr Ti O O O O O O O Ti O O Ti Ti Sr Ti O O Ti O", "tags": "1101011001111011100000001111101011110001110010010010100110011011100100011222211212221212111121121112121222112221121122111211122112222222111122121111111111111111111111", "positions_angstrom": [[1.726, 5.698, 12.084], [4.411, 0.848, 14.549], [9.562, 9.841, 6.552], [9.605, 0.518, 11.732], [8.583, 8.67, 5.944], [2.394, 4.238, 11.929], [7.593, 9.793, 19.661], [3.155, 3.699, 8.107], [9.185, 4.072, 5.847], [1.724, 6.275, 14.968], [3.284, 10.462, 10.236], [1.562, 8.462, 9.982], [8.116, 7.854, 9.588], [2.905, 9.26, 7.839], [4.12, 8.065, 9.893], [6.507, 3.854, 10.231], [2.935, 9.103, 9.449], [1.441, 1.63, 7.542], [7.373, 2.01, 6.026], [2.531, 6.176, 7.557], [7.741, 3.559, 6.478], [5.068, 5.57, 7.836], [2.299, 7.861, 5.616], [6.284, 1.317, 8.298], [3.609, 0.381, 11.784], [1.442, 2.834, 9.861], [9.699, 7.652, 9.388], [5.311, 6.122, 11.156], [9.772, 0.136, 14.374], [8.574, 0.166, 7.568], [8.136, 0.186, 11.128], [7.752, 3.458, 8.134], [3.917, 6.743, 10.776], [7.0, 2.542, 9.277], [6.68, 5.322, 10.967], [4.008, 4.077, 15.319], [7.122, 0.737, 7.041], [2.515, 6.272, 5.939], [0.587, 4.054, 7.562], [-0.029, 2.706, 15.052], [2.945, 5.277, 15.205], [3.267, 5.567, 9.894], [2.121, 0.061, 5.638], [1.067, 1.28, 5.974], [5.896, 5.63, 13.79], [4.037, 5.784, 5.462], [10.129, 0.573, 5.639], [2.898, 6.835, 12.025], [3.575, 5.255, 8.391], [0.416, 9.106, 7.063], [7.656, 6.443, 10.304], [7.108, 8.424, 6.642], [9.2, 7.979, 14.367], [5.492, 5.781, 6.276], [1.964, 9.177, 6.513], [7.682, 1.555, 10.374], [5.128, 0.892, 11.984], [1.657, 3.068, 8.279], [7.347, 8.009, 8.202], [1.676, 2.85, 11.467], [7.917, 9.317, 10.275], [6.373, 9.893, 6.483], [5.81, 9.186, 14.47], [0.25, 2.972, 12.206], [0.289, 7.685, 10.582], [0.985, 2.749, 5.264], [1.237, 5.369, 5.391], [7.007, 5.223, 12.589], [6.233, 7.219, 6.01], [6.572, 4.59, 5.95], [0.334, 4.105, 5.962], [7.482, 10.148, 12.566], [10.185, 6.831, 19.378], [2.115, 8.301, 21.804], [0.352, 3.368, 23.619], [3.864, 7.187, 22.09], [5.61, 5.781, 21.605], [10.024, 1.582, 17.308], [2.344, 1.469, 17.799], [7.368, 0.561, 23.556], [5.904, 0.593, 19.401], [3.86, 3.372, 23.617], [0.358, 0.559, 23.561], [3.858, 1.936, 22.092], [5.416, 9.445, 18.336], [0.364, 7.185, 22.097], [8.739, 5.245, 19.592], [7.356, 3.37, 23.615], [4.072, 4.28, 19.424], [6.893, 5.919, 15.015], [4.878, 1.296, 17.379], [2.275, 7.792, 14.847], [9.106, 4.52, 23.192], [6.972, 0.841, 15.089], [5.377, 5.711, 19.587], [2.102, 0.524, 21.607], [8.469, 8.186, 18.722], [5.434, 6.616, 17.737], [9.044, 0.758, 19.198], [2.106, 4.519, 23.192], [2.096, 0.535, 19.54], [5.608, 3.052, 21.797], [6.334, 9.908, 16.519], [3.856, 5.811, 23.558], [0.354, 1.934, 22.09], [3.87, 8.62, 23.619], [6.868, 5.298, 16.942], [7.55, 0.859, 17.539], [5.609, 4.521, 23.186], [7.364, 8.62, 23.616], [5.614, 8.304, 21.795], [3.81, 8.033, 18.149], [0.351, 1.455, 19.952], [9.107, 5.78, 21.611], [3.707, 3.032, 18.002], [4.932, 4.173, 16.674], [9.117, 9.772, 23.188], [9.118, 8.302, 21.803], [7.38, 1.854, 19.962], [7.346, 6.941, 20.0], [2.435, 9.341, 18.733], [0.369, 8.617, 23.624], [4.875, 6.911, 13.737], [8.502, 1.936, 15.904], [0.786, 5.615, 17.951], [7.359, 1.936, 22.086], [5.617, 9.769, 23.187], [6.922, 4.528, 18.898], [7.77, 8.692, 16.898], [5.611, 0.528, 21.605], [7.355, 5.813, 23.564], [7.364, 7.187, 22.091], [3.861, 0.561, 23.56], [2.105, 3.048, 21.807], [9.112, 0.527, 21.6], [2.1, 5.776, 21.609], [3.172, 2.731, 15.673], [3.925, 1.513, 19.867], [4.077, 7.247, 19.962], [9.93, 9.568, 18.528], [0.358, 5.809, 23.569], [2.115, 9.77, 23.192], [8.389, 2.492, 13.687], [9.106, 3.054, 21.798], [7.976, 3.738, 16.232], [10.204, 8.387, 11.898], [9.16, 5.097, 14.271], [4.004, 8.466, 14.224], [1.014, 5.823, 13.542], [8.496, 6.218, 17.678], [10.14, 4.195, 18.871], [0.64, 6.121, 10.961], [1.816, 3.857, 17.468], [3.507, 9.544, 12.792], [2.504, 1.57, 12.039], [5.928, 0.327, 13.631], [5.002, 4.272, 14.04], [4.015, 9.275, 16.149], [9.214, 9.238, 13.242], [1.052, 2.266, 16.487], [0.264, 9.142, 16.181], [9.87, 1.741, 13.25], [0.456, 6.09, 15.984], [1.689, 0.609, 15.667], [3.494, 0.701, 16.075], [2.38, 6.728, 17.745]]}, "run_times": ["melt and quench of 2 cells with the learned potential PET-MAD, 64 runs (166 atoms): 2,059 to 6,243 s each on 4 vCPUs (AMD EPYC, Intel Xeon).", "r²SCAN relaxation, 128 runs (166 atoms): 95 to 902 s each on 16 vCPUs (AMD EPYC, Intel Xeon).", "HSE06 single point, 4 runs (166 atoms): 474 to 616 s each on 16 vCPUs (AMD EPYC)."]}